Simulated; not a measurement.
{"formula": "Ca3N2", "space_group": "Ia-3", "property": "large polarons", "method": {"name": "r²SCAN, by Fröhlich's model and Feynman's solution of it, from the band masses, the Born charges and the vibrations at Γ", "program": "dft", "known_error": "In our tests on six simple semiconductors and halides, the electrons' coupling lay within 20% of the value that follows from measurements in five (listed by Devreese, arXiv:cond-mat/0004497) and was half of it in CuCl (whose measured phonon we took from memory), and holes, edges of d or f bands and compounds of Pb, Bi or Po weren't tested."}, "notes": ["Masses are in electron masses, at the polar phonons' energy from each band edge, and α is the Fröhlich coupling. The model leaves out short-range forces, which can trap a carrier whatever its α.", "The remaining notes are on the crystal's structure and ground state.", "The gap in r²SCAN is typically 20 to 30% too narrow, by our tests."], "values": {"electron_frohlich_coupling": 0.861, "electron_polaron_binding_meV": 55, "electron_polaron_mass_m_e": 0.36, "hole_frohlich_coupling": 3.53, "hole_polaron_binding_meV": 234, "hole_polaron_mass_m_e": 12, "mean_longitudinal_polar_phonon_meV": 63}, "structure": {"cell": {"a": 11.402}, "sites": [["Ca", "48e", 0.096, 0.1396, 0.6326], ["N", "8a", 0, 0, 0], ["N", "24d", 0.2893, 0, 0.25]], "relaxed_in": "r²SCAN", "starting_structure": "a calculated one from the Materials Project"}, "ground_state": {"method": "r²SCAN", "program": "dft", "energy_above_hull_meV_per_atom": 0, "magnetic_order": "none"}, "notes_on_the_results": {"notes": ["ε∞ is 5.37 and ε₀ is 12.3, and 1/ε∞ − 1/ε₀, as a mean over directions, is 0.105. The longitudinal polar modes that screen most lie at about 64 meV.", "Electrons, at Γ: the conductivity mass is 0.31, and α uses ⟨√m⟩² = 0.31. Summed over the polar modes, α is 0.86, and with a mean phonon of 63 meV the length √(ħ/2mω) is 13.9 Å. The polaron is bound by 55.0 meV, and its mass is 0.36.", "Holes, at H: the conductivity mass is 5.2, and α uses ⟨√m⟩² = 5.2, over 3 bands. Summed over the polar modes, α is 3.53, and with a mean phonon of 63 meV the length √(ħ/2mω) is 3.4 Å. The polaron is bound by 234 meV, and its mass is 12. The bands' mixing, which is left out, would make the polaron heavier. By direction and band, the masses run from about 2.8 to 23 or more, so one mass stands for them only roughly. So heavy a carrier, with so short a length, may really be a small polaron, which this model doesn't describe. At Γ the valence bands are within 0.04 eV of this edge, which a parabola with that conductivity mass wouldn't be, so the holes' values are rough."]}, "run_times": {"this_property": ["r²SCAN DFPT Γ-point phonons, permittivity and Born charges with their ground state (40 atoms, 3×3×3 k-mesh, further k-points of its own for the field's response): 3.7 min on 16 vCPUs (AMD EPYC).", "r²SCAN single point with band energies, 2 runs (40 atoms, 3×3×3 k-mesh, bands at 56 k-points): 26 to 32 s each on 16 vCPUs (AMD EPYC).", "Together these used 74 vCPU-minutes."]}}